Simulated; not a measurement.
{"formula": "Sc4IrAg3", "space_group": "P4/mmm", "property": "orbital make-up of the electronic states", "method": {"name": "r²SCAN, with Löwdin's projections of the states", "program": "our DFT code", "known_error": "In our tests on 61 crystals, our DFT code and VASP agreed within 0.05 eV on a centre and 1 point on a share nine times in ten, but another choice of orbitals often changes a share by 10 to 60% of itself, and typically moves a centre by 0.1 eV, or by 0.3 for an early metal's d and 0.7 for a metal's p."}, "notes": ["Our DFT code projects the states on free atoms' orbitals, made orthogonal by Löwdin's method, and our own script averages over energy, so counts and shares are approximate.", "A shell's centre is the mean energy of the middle 80% of its filled states, over all its element's atoms, and its marks are the means around their 10% and 90% points. Its count includes its share of the bonds, so a formally empty shell has one too.", "Energies are from the Fermi level, and states are counted down to −12 eV, or −17 for Sc 3d. A shell may have gaps between its marks, so its centre is a mean and needn't be a level. Weight in a distant band can pull a mark far out, and the centre too.", "Densities of states are of both spins, and are converged to about 5%, except beside narrow peaks and in dips. Those at the Fermi level are averaged over about 0.1 eV, so beside a steep edge they take in its tail.", "The rest of the states lies in shells that aren't named, such as most elements' outer s, or in no orbital, as between the atoms. Most metals' empty p shells aren't projected on, so their neighbours' counts and shares take in part of that weight.", "The d shell of Sc is wide enough to take in part of the neighbours' states, so its weight in the filled states and at the Fermi level can be too high.", "These states are calculated without spin–orbit coupling, which would split Ir 5d."], "values": {"filled_shells": {"Sc 3d": {"electrons_per_atom": 1.8, "centre_eV": -2.15, "lower_mark_eV": -5.3, "upper_mark_eV": -0.2}, "Ir 5d": {"electrons_per_atom": 8.2, "centre_eV": -3.13, "lower_mark_eV": -4.4, "upper_mark_eV": -1.9}, "Ag 4d": {"electrons_per_atom": 9.7, "centre_eV": -5.36, "lower_mark_eV": -5.8, "upper_mark_eV": -4.6}}, "states_at_the_fermi_level_per_eV_per_atom": 0.72, "mean_states_per_eV_per_atom_in_ranges_from_the_fermi_level": {"−1.5 to 0 eV": 0.5, "−0.3 to 0 eV": 0.73, "0 to 0.3 eV": 0.72, "0 to 1.5 eV": 1.0}, "shares_at_the_fermi_level_percent": {"Sc 3d": 57, "Ir 5d": 11, "Ag 4d": 4, "the rest": 28}, "states_at_the_fermi_level_per_eV_per_atom_of_its_element": {"Sc 3d": 0.82, "Ir 5d": 0.66, "Ag 4d": 0.077}}, "structure": {"cell": {"a": 3.309, "c": 13.901}, "sites": [["Sc", "2g", 0, 0, 0.1118], ["Sc", "2g", 0, 0, 0.3709], ["Ir", "1c", 0.5, 0.5, 0], ["Ag", "1d", 0.5, 0.5, 0.5], ["Ag", "2h", 0.5, 0.5, 0.2435]], "relaxed_in": "r²SCAN", "starting_structure": "a calculated one from the Alexandria database"}, "ground_state": {"method": "r²SCAN", "program": "our DFT code", "energy_above_hull_meV_per_atom": 27, "magnetic_order": "none"}, "notes_on_the_results": {"notes": ["Within 1.5 eV of the Fermi level the density of states, per eV and atom and averaged over about 0.1 eV, is highest (1.50) at the upper end of that range. Within 1.5 eV of the Fermi level it is lowest (0.29) at −1.40 eV.", "The remaining notes are on the crystal's structure and ground state.", "Another structure of this formula, one built by analogy with a form of Sc₄Ag₃In, in space group R-3m, lies 21 meV per atom below the crystal."]}, "run_times": {"this_property": ["Our DFT code, r²SCAN single point with density of states (8 atoms, 363 k-points, 2,000-point k-mesh for the density of states): 17 s on 16 vCPUs (Intel Xeon)."]}}